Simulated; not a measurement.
{"property": "adsorption energy", "adsorbate": "COS", "adsorbate_name": "carbonyl sulfide", "adsorbate_formula": "COS", "surface": "bare Mo(110)", "series": ["Adsorption of COS on the close-packed faces of bare metals, changing the metal", "Adsorption of COS on the metals, nitrides and oxides that meet in selective deposition, changing the surface"], "definition": "The energy of the slab with one adsorbate, less those of the relaxed clean slab and the free adsorbate, so that a negative one means binding. It has no zero-point, thermal or spin–orbit term.", "method": "Plane-wave PAW DFT, with a dipole correction and Gaussian smearing of 0.2 eV, extrapolated to none. r²SCAN+rVV10 relaxed the slabs at a cutoff of 570 eV with a Γ-centred 3×3 mesh. rev-vdW-DF2 and vdW-DF2 each relaxed the lowest structure and its references again, with no search of its own (so a looser form may be lower in it) and with the slab scaled to its own lattice, at 510 eV (570 for vdW-DF2). The free adsorbate is in a box, at Γ with 0.01 eV of smearing. The DFT code's cutoffs are the middle of a smooth edge, and its single points have its search for lower electronic states. The slab's runs have no spin.", "slab": "The slab was cut from the bulk crystal, with 4 atomic layers. The lowest 2 are held at the bulk's places. Its cell has 64 Mo, and one adsorbate on one side, which is 0.89 per nm².", "search": "The learned potential PET-MAD with D3 and another learned potential proposed poses from 208 starts and 24 further moves. DFT took a few steps in 13 trials, and went on to relax 5. The search was for the whole molecule, and didn't look for its reactions, whose products may lie much lower. Starts were put in contact, so a barrier may lie between the gas and a structure here.", "known_errors": "Against 16 measured energies of NH₃ and small organic molecules on Cu, Ag, Au and Pt, r²SCAN+rVV10 failed our check. It missed them by 0.22 eV on average (31% of their mean), always binding too strongly, and changes between like cases by 0.22 eV (42%). The other methods' errors in the energies were 11% in rev-vdW-DF2, 34% in vdW-DF2 and 55% in RPBE (4 cases). Against the RPA on its own structures, on Cu, Ru, Mo and TiN, r²SCAN+rVV10 bound molecules more strongly by 0.42 eV on average (44%, in 38 cases), and atoms and radicals by 0.45 eV (12%, in 17). rev-vdW-DF2 did so by 21% and 13%. In 70 random cases, two searches that were at least as thorough as this one differed by over 0.05 eV in five (by up to 1.2 eV, or about 50%), and in a sixth only one of them found a minimum with the molecule whole. So a lower structure is missed in a few per cent or more. In 25 cases, 1.3 to 2 times the area moved the energy by 0.02 eV on average (1%), and 0.19 at most. On ten metallic faces two more held layers moved CO's and O's energies by 0.06 eV on average (2%), and by 0.13 at most.", "doubts": ["Some of these results are doubtful; see the notes after them."], "adsorption_energy_eV": {"r²SCAN+rVV10": -3.07, "rev-vdW-DF2": -2.81, "vdW-DF2": -1.81}, "agreement": "The 3 functionals agree on the sign. They span 1.26 eV, or 41% of r²SCAN+rVV10's value.", "lower_product_from_another_start": {"about": "So in r²SCAN+rVV10 the whole adsorbate is at best metastable. The barrier to this wasn't calculated and may be high, and other products may lie lower.", "binding": "It is split into CO (bonded to the surface's Mo) and S (bonded to the surface's Mo). Within the adsorbate 1 S–C bond opened.", "energy_from_the_same_zero_eV": {"r²SCAN+rVV10": -4.9, "rev-vdW-DF2": -4.47, "vdW-DF2": -3.67}}, "in_r²SCAN+rVV10": {"geometry": {"about": "A bond here is a distance within 0.4 Å of the sum of two covalent radii, or 0.3 Å with H.", "binding": "Its C is bonded to 2 Mo of the surface; its S is bonded to 2 Mo of the surface; its O is bonded to 2 Mo of the surface.", "bonds_to_the_surface": {"adsorbate C (which had bonds to 1 O and 1 S) to surface Mo": {"ang": [2.11, 2.18], "bond_index_ICOBI": [0.71, 0.44]}, "adsorbate S (which had bonds to 1 C) to surface Mo": {"ang": [2.43, 2.5], "bond_index_ICOBI": [0.53, 0.39]}, "adsorbate O (which had bonds to 1 C) to surface Mo": {"ang": [2.13, 2.28], "bond_index_ICOBI": [0.38, 0.28]}}, "height_of_its_lowest_C_over_the_outermost_Mo_ang": 1.54, "its_most_changed_bonds_free_and_adsorbed_ang": {"S–C": [[1.557, 1.864]], "C–O": [[1.158, 1.345]]}, "angles_free_and_adsorbed_deg": {"at its bonded C": [[180.0], [110.7]]}, "largest_move_in_the_slab_but_for_H_ang": {"Mo": 0.16}, "shortest_distance_to_its_periodic_images_ang": 8.74}, "parts_of_the_energy_eV": {"straining_the_slab": 0.3, "straining_the_adsorbate": 4.7, "joining_the_two_in_those_shapes": -8.07}, "rVV10's_term_within_the_whole_eV": -0.36, "bader_charges_e": {"net_on_the_adsorbate's_atoms": -1.53, "at_its_closest_bonds_before_and_after": {"adsorbate C (which had bonds to 1 O and 1 S)": [0.57, 0.07], "adsorbate S (which had bonds to 1 C)": [0.56, -0.46], "adsorbate O (which had bonds to 1 C)": [-1.13, -1.14], "surface Mo": [-0.07, 0.27]}}, "dipole_of_the_free_adsorbate_debye": 0.8, "work_function_clean_and_covered_eV": [4.74, 4.86], "d_band_centre_of_the_clean_site_from_the_fermi_level_eV": {"Mo": -0.22}, "vibrations": {"about": "Harmonic and unscaled. The slab is fixed but for atoms bonded to the adsorbate (unless 6.5 or more times as heavy as their partner), so some modes are partly the slab's. The zero-point change is with all of it fixed. The adsorbed list has only modes with over 12% of their kinetic energy on the adsorbate. Modes against the surface are rough, and those under 100 cm⁻¹ aren't listed.", "free_per_cm": [2116, 891, 528, 527], "adsorbed_per_cm": [1059, 584, 504, 450, 355, 282, 250, 227, 192, 162, 140, 138, 128], "change_of_zero_point_energy_on_adsorption_eV": -0.02}, "structure": {"about": "In Å, from the slab's nearest atom, with z along the outward normal.", "cell_ang": [[10.891, 0.0, 0.0], [-3.63, 10.268, 0.0], [0.0, 0.0, 24.0]], "adsorbate": ["O -2.33 -1.09 1.71", "C -1.01 -1.12 1.47", "S -0.29 -2.77 1.98"], "nearest_atoms_of_the_slab": ["Mo 0.00 0.00 0.00", "Mo -2.83 0.10 0.01", "Mo -1.83 -2.53 0.02", "Mo 1.05 -2.60 -0.04", "Mo -0.90 -5.07 -0.06", "Mo -4.56 -2.55 -0.11", "Mo -0.90 -1.25 -2.18", "Mo -5.45 0.03 -0.09", "Mo 1.84 -5.14 -0.08", "Mo -0.90 2.57 -0.08"]}}, "as_the_other_functionals_relaxed_it": {"rev-vdW-DF2": {"lattice_longer_by_percent": 0.1, "bond_from_its_C_to_Mo_ang": 2.11}, "vdW-DF2": {"lattice_longer_by_percent": 2.7, "bond_from_its_C_to_Mo_ang": 2.14}}, "orbital_levels_from_the_vacuum_eV": {"about": "An empty level within 1.2 eV of the vacuum is left out.", "r²SCAN+rVV10": {"free_adsorbate": {"highest_filled": -7.72, "lowest_empty": -1.66}}}, "notes_on_the_results": {"doubts": ["It counts as whole, but has 1 S–C bond stretched by over 18%, and so has gone part of the way to a reaction."]}, "runs_below": "They are those on the slab with its adsorbate, and any that ran out of memory. The references' had like inputs, and are left out with their warnings. The first steps were stopped after six on purpose, which the DFT code can call a failure.", "run_times": ["relaxations with a learned potential, and not DFT (67 atoms): 24 s on one shared H100.", "search for poses with the learned potential PET-MAD-S 1.6.0 and D3 (67 atoms): 559 s on 16 vCPUs (Intel Xeon).", "r²SCAN+rVV10 first steps from several poses in the DFT code, 4 runs (67 atoms): 949 to 2,383 s each on 8 vCPUs (AMD EPYC, Intel Xeon).", "r²SCAN+rVV10 relaxation, 3 runs (67 atoms): 442 to 1,668 s each on 8 vCPUs (AMD EPYC, Intel Xeon).", "r²SCAN+rVV10 forces at displaced structures, for vibrations, in the DFT code (67 atoms): 4,545 s on 8 vCPUs (AMD EPYC).", "run in the DFT code that needed more memory: 426 s on 8 vCPUs (AMD EPYC).", "r²SCAN+rVV10 single point (67 atoms): 316 s on 16 vCPUs (AMD EPYC).", "r²SCAN+rVV10 single point (67 atoms): 353 s on 8 vCPUs (AMD EPYC).", "rev-vdW-DF2 relaxation, 2 runs (67 atoms): 204 to 411 s each on 8 vCPUs (AMD EPYC, Intel Xeon).", "rev-vdW-DF2 single point, 2 runs (67 atoms): 91 to 101 s each on 8 vCPUs (AMD EPYC).", "vdW-DF2 relaxation, 2 runs (67 atoms): 576 to 1,960 s each on 8 vCPUs (AMD EPYC, Intel Xeon).", "vdW-DF2 single point, 2 runs (67 atoms): 147 to 173 s each on 8 vCPUs (AMD EPYC)."]}